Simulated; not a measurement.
{"formula": "Sr5Te4Se", "space_group": "I4/mmm", "property": "electric field gradients and quadrupole couplings", "method": {"name": "r²SCAN+rVV10", "program": "dft", "known_error": "In our tests on 74 crystals, 83 quadrupole couplings of various elements lay typically 10% from the measured ones, and within 25% four times in five, though small ones can be far off."}, "notes": ["The gradients are for atoms at rest. Vzz is the tensor's principal value of largest size. A coupling is the size of eQVzz/h, for the isotope's tabulated quadrupole moment Q (Stone, IAEA, INDC(NDS)-0833, 2021). A site's number counts its element's sites in the structure's order.", "Spin–orbit coupling is left out, which can move the gradients at and beside Te. In our tests it moved some heavy elements' by next to nothing, and Bi's in Bi₂Se₃ by over half.", "The remaining notes are on the crystal's structure and ground state.", "The gap in r²SCAN+rVV10 is typically 20 to 30% too narrow, by our tests.", "With spin–orbit coupling a gap in r²SCAN+rVV10 is usually too narrow, so it needn't be nearer the real one than the gap without."], "structure": {"cell": {"a": 4.664, "c": 32.897}, "sites": [["Sr", "2a", 0, 0, 0], ["Sr", "4e", 0, 0, 0.2], ["Sr", "4e", 0, 0, 0.4043], ["Te", "4e", 0, 0, 0.099], ["Te", "4e", 0, 0, 0.3016], ["Se", "2b", 0, 0, 0.5]], "relaxed_in": "r²SCAN+rVV10", "starting_structure": "a calculated one from the Alexandria database"}, "values": {"sites": {"Sr1": {"Vzz_1e21_V_per_m2": -2.89, "asymmetry": 0.0, "Vzz_axis": "along c (towards a neighbouring Te)", "isotope": "87Sr", "quadrupole_coupling_size_MHz": 21.3, "highest_NQR_line_MHz": 3.55}, "Sr2": {"Vzz_1e21_V_per_m2": 0.88, "asymmetry": 0.0, "Vzz_axis": "along c (towards a neighbouring Te)", "isotope": "87Sr", "quadrupole_coupling_size_MHz": 6.47, "highest_NQR_line_MHz": 1.08}, "Sr3": {"Vzz_1e21_V_per_m2": 0.069, "asymmetry": 0.0, "Vzz_axis": "along c (along its bonds to Se and Te)", "isotope": "87Sr", "quadrupole_coupling_size_MHz": 0.506, "highest_NQR_line_MHz": 0.084}, "Te1": {"Vzz_1e21_V_per_m2": -0.2, "asymmetry": 0.0}, "Te2": {"Vzz_1e21_V_per_m2": 1.72, "asymmetry": 0.0}, "Se": {"Vzz_1e21_V_per_m2": -2.85, "asymmetry": 0.0}}}, "ground_state": {"method": "r²SCAN+rVV10", "program": "dft", "energy_above_hull_meV_per_atom": 19, "magnetic_order": "none"}, "run_times": {"this_property": ["r²SCAN+rVV10 single point with electric field gradients (10 atoms, 128 k-points): 27 s on 4 vCPUs (AMD EPYC)."]}}